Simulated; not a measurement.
{"formula": "Rb2S2", "space_group": "Immm", "property": "band gap", "method": {"name": "HSE06, without phonons or spin–orbit coupling, but for the values that name the coupling", "program": "dft", "known_error": "In our tests on 150 semiconductors to which it gave 1 to 4 eV, HSE06 missed the measured gap by 0.3 eV on average, and was up to about 1 eV too narrow in ionic ones."}, "notes": ["HSE06's band edges were sought on its k-mesh, at points where the ground state's bands lie at or near their edges, and where its own levels pointed to a narrower gap. So a place that symmetry doesn't fix is usually taken from those bands, and is only rough.", "Coordinates of k are in the reciprocal axes of the conventional cell.", "The remaining notes are on the crystal's structure and ground state.", "A real form can lie above another if it is made at high pressure or temperature. DFT can also misrank two forms, as r²SCAN puts rutile above anatase, and hcp Co above bcc."], "values": {"band_gap_eV": 2.76, "gap_type": "indirect", "valence_top_at": "zone-boundary point k = (0, 0, 1)", "conduction_bottom_at": "near k = (0, 0.5, 0)", "least_direct_gap_eV": 2.96, "least_direct_gap_at": "near k = (0, 0.5, 0)", "band_gap_with_spin_orbit_eV": 2.75}, "structure": {"cell": {"a": 4.942, "b": 6.856, "c": 8.585}, "sites": [["Rb", "4i", 0, 0, 0.2729], ["S", "4g", 0, 0.3453, 0]], "relaxed_in": "r²SCAN+rVV10", "starting_structure": "a calculated one from the Materials Project"}, "ground_state": {"method": "r²SCAN+rVV10", "program": "dft", "energy_above_hull_meV_per_atom": 15, "band_gap_eV": 1.94, "magnetic_order": "none"}, "notes_on_the_results": {"notes": ["The gap with spin–orbit coupling is HSE06's, less the 0.01 eV that the coupling takes from the gap in r²SCAN on this structure.", "The remaining notes are on the crystal's structure and ground state.", "The crystal lies 15 meV per atom above another structure of this formula, one built by analogy with a form of RbTe, in space group Pbam."]}, "run_times": {"this_property": ["HSE06 single point with band energies (4 atoms, 75 k-points, bands at 6 k-points): 9 s on 16 vCPUs (AMD EPYC).", "r²SCAN single point, 2 runs (4 atoms): 5 s (72 k-points) and 7 s (288 k-points) on 4 vCPUs (AMD EPYC).", "r²SCAN single point with band energies, 2 runs (4 atoms, 72 k-points): 5 s (bands at 22 k-points) and 8 s (bands at 77 k-points) on 4 vCPUs (AMD EPYC).", "r²SCAN+SOC single point with band energies (4 atoms, 72 k-points, with a search for the band edges over many further k-points): 7 s on 16 vCPUs (AMD EPYC).", "Together these used 5.9 vCPU-minutes.", "Of these, the runs added for a study of the band edges with spin–orbit coupling (methods run: r²SCAN, r²SCAN+SOC) used 3.5 vCPU-minutes.", "A calculation may also rest on runs that weren't added for it."]}}